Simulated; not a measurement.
{"formula": "AcRu2Si2", "space_group": "I4/mmm", "property": "optical response and colour of a metal", "method": {"name": "r²SCAN", "program": "dft", "known_error": "In our tests on 21 metals, its reflectance near 633 nm missed the measured one by 4 percentage points in the median, but by 19 to 28 in copper, TiN and AuAl₂, and in an earlier test by 38 in VN."}, "notes": ["The spectrum is that of independent particles, without local fields or spin–orbit coupling. The free electrons' damping isn't calculated, but taken as 0.1 eV. The transitions between bands are smeared by 0.1 eV, and their lifetimes, which would smooth peaks and dips, are left out.", "A reflectance is a flat surface's at normal incidence, and the colour is that of its mirror reflection in daylight. They and ε are means over polarisations. The film is free-standing and has that mean ε, and the sunlight is AM1.5G. The sphere is far smaller than the wavelength, and a value for a range is a mean over photon energy. The dip is the lowest clear local minimum from 390 to 750 nm, and its place is only rough.", "The lowest plasmon is taken as the first energy at which ε₁ rises through zero with an ε₂ under 2, or under 5 if that zero is sharp. The strongest peak of energy loss can lie far higher. Over 8 eV ε₁ often grazes zero, so the plasmon can be many eV wide, and another zero could have counted. Its energy hasn't been tested against measurement."], "structure": {"cell": {"a": 4.262, "c": 10.462}, "sites": [["Ac", "2a", 0, 0, 0], ["Ru", "4d", 0, 0.5, 0.25], ["Si", "4e", 0, 0, 0.3503]], "relaxed_in": "r²SCAN", "starting_structure": "a calculated one from the Alexandria database"}, "values": {"unscreened_plasma_energy_of_free_electrons_eV": 3.95, "least_unscreened_plasma_energy_over_polarisations_eV": 3.23, "polarisation_of_plasmon_and_onset": "along c", "lowest_plasmon_eV": 15.06, "interband_onset_eV": null, "reflectance_percent": {"450 nm": 39, "550 nm": 47, "633 nm": 44, "650 nm": 43}, "permittivity_at_633_nm": {"ε1": 6.5, "ε2": 15}, "dip_in_reflectance": {"wavelength_nm": 410, "reflectance_percent": 35}, "interband_ε2": {"0.5 eV": 14, "0.75 eV": 16, "1 eV": 22, "1.25 eV": 19, "1.5 eV": 13, "2 eV": 15, "3 eV": 9.6, "5 eV": 11}, "colour_CIELAB": {"L*": 73, "a*": -5, "b*": 8, "C*": 9}, "sunlight_absorbed_by_an_opaque_piece_percent": 52, "daylight_through_a_10_nm_film_percent": 29, "width_of_hyperbolic_range_eV": 0.0, "absorption_of_a_small_sphere_in_water_um2_per_um3": {"400 to 700 nm": 17, "700 to 1350 nm": 7.3}, "mean_interband_ε2_from_800_to_2500_nm": 18}, "ground_state": {"method": "r²SCAN", "program": "dft", "energy_above_hull_meV_per_atom": 0, "magnetic_order": "none"}, "notes_on_the_results": {"notes": ["The free electrons' plasma energy is 3.95 eV (3.2 across c and 5.1 along c). The plasmon is given for light polarised along c, where the crystal conducts best. That polarisation's ε₁ first rises through zero at 1.67 eV, but with an ε₂ of 8.4 that is too damped to count as a plasmon. The lowest zero that is sharp, or has little loss, is the plasmon at 15.06 eV.", "Up to 8 eV, the mean ε₂ of the transitions between bands has local peaks of 22 at 1.0 eV, 16 at 2.2 eV and 13 at 4.8 eV. For light polarised along c, the ε₂ of the transitions between bands is already over 1 at 0.3 eV, the lowest energy that is looked at, so no onset is given. A clear window, in which it stays under 1 just above the plasmon, is looked for only where the plasmon lies under 5 eV.", "At 633 nm, depending on the polarisation, it reflects 45% across c and 40% along c, a contrast of 5 points.", "Between 0.5 and 5 eV, a small sphere of it in water absorbs with its most prominent peak at 3.88 eV, where its cross-section for each volume is 35 μm² per μm³ and ε is 0.70 + 7.6i for the polarisation that absorbs most. By 5 eV that cross-section has risen further, to 44. The sphere's plasmon needs ε₁ near −3.5 and a small ε₂.", "From 5.39 eV to 6.97 eV, ε₁ is negative for one polarisation and positive for another, and that is the widest of several such stretches. But to count as hyperbolic it has to be larger in size than ε₂ in both, and no such range is 0.05 eV wide. Within that stretch it comes nearest at 6.02 eV, where ε is 1.8 + 7.5i across c and −2.0 + 8.1i along c."]}, "run_times": {"this_property": ["r²SCAN single point with independent-particle optics (5 atoms, 600 k-points, 51 empty bands, k·p interpolation between the k-points): 2.0 min on 4 vCPUs (AMD EPYC)."]}}